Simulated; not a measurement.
{"formula": "Sr2Sc2Bi2As", "space_group": "I4/mmm", "property": "Bader charges", "method": {"name": "r²SCAN+rVV10, with Bader's analysis of the density", "program": "our DFT code", "known_error": "In our tests on over 100 crystals, our DFT code's and VASP's mean charges of an element differed by 0.01 e in the median, and by about 0.3 e at most, in perchlorates, where our DFT code's match a calculation with all the electrons."}, "notes": ["A Bader charge is not an oxidation state: in a salt it's usually smaller, and in an alloy it also counts how the atoms share the space.", "Our own script averages the atoms' charges, and gives any maximum of the density on a bond between two like atoms of a non-metal or metalloid to those atoms.", "Electrons between the atoms, as in an electride, count as an atom's unless the density has a maximum there.", "The values leave out spin–orbit coupling."], "structure": {"cell": {"a": 5.04, "c": 17.101}, "sites": [["Sr", "4e", 0, 0, 0.1746], ["Sc", "4c", 0, 0.5, 0], ["Bi", "4e", 0, 0, 0.3752], ["As", "2a", 0, 0, 0]], "relaxed_in": "r²SCAN+rVV10", "starting_structure": "a calculated one from the Alexandria database"}, "values": {"mean_charges_e": {"Sr": 1.38, "Sc": 1.51, "Bi": -1.88, "As": -2.02}, "mean_basin_volumes_Å3": {"Sr": 23.1, "Sc": 13.0, "Bi": 57.1, "As": 30.9}}, "ground_state": {"method": "r²SCAN+rVV10", "program": "our DFT code", "energy_above_hull_meV_per_atom": 82, "magnetic_order": "none"}, "run_times": {"this_property": ["Our DFT code, r²SCAN+rVV10 single point with Bader charges (7 atoms, 392 k-points): 18 s on 4 vCPUs (AMD EPYC)."]}}